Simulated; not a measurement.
{"formula": "SrSe", "space_group": "Fm-3m", "property": "the electronic and static permittivities, Born charges and optical vibrations at Γ", "method": {"name": "the dielectric response, starting from the crystal as relaxed in RPBE", "program": "our DFT code", "run_in": "RPBE", "as_run": ["Our DFT code calculated the response to a field and the vibrations at Γ by perturbation theory in RPBE, for the relaxed crystal. The k-mesh may be coarse for the vibrations. It wasn't refined further, since a small error in their forces would change the static permittivity by under 4%."], "by_quantity": ["birefringence: RPBE, of the electrons alone, at long wavelengths; in size", "refractive index: RPBE, of the electrons alone, at long wavelengths"], "in_general": "Perturbation theory gives the electronic permittivity and, except in most magnets, the Born charges. Where it can't take the ground state's functional, another stands in. Harmonic vibrations give the ions' part. Against measurements, r²SCAN's electronic permittivity was typically 5% off (HSE06's 2%), at worst 31% high or 66% low, and the top frequency 3%. Across 120 crystals, r²SCAN's static permittivity was typically 4% off below 20, and 21% above. Our DFT code gives the electrons' response and force constants. A repeat uses VASP. Our own scripts take slopes where runs give only forces or Berry phases, impose symmetry and sum rules, find the modes, and apply Gonze and Lee's formulas."}, "notes": ["Our DFT code calculated the response to a field and the vibrations at Γ by perturbation theory in RPBE, for the relaxed crystal. The k-mesh may be coarse for the vibrations. It wasn't refined further, since a small error in their forces would change the static permittivity by under 4%."], "values": {"electronic_permittivity": 4.98, "static_permittivity": 12.7, "refractive_index": 2.231, "birefringence": 0, "lowest_optical_vibration_at_Γ_in_cm⁻¹": 117, "highest_vibration_at_Γ_without_the_longitudinal_shift_in_cm⁻¹": 117, "highest_vibration_at_Γ_with_the_longitudinal_shift_in_cm⁻¹": 188}, "structure": {"cell": {"a": 6.383}, "sites": [["Sr", "4a", 0, 0, 0], ["Se", "4b", 0.5, 0.5, 0.5]], "relaxed_in": "RPBE", "starting_structure": "a measured one from the Crystallography Open Database"}, "notes_on_the_results": {"notes": ["Electronic permittivity ε∞, with the ions held: 4.98. Well below the gap and above the vibrations, the mean gives a refractive index of 2.231.", "Born charges in e, as means over directions: Sr +2.42, Se −2.42.", "Static permittivity, with the ions free and the cell held: 12.7. The ions' part comes from the vibration at 117 cm⁻¹, whose kinetic energy is 53% Se and 47% Sr.", "Optical vibrations at Γ, without the longitudinal shift, in cm⁻¹: 117* (×3). Those marked * are infrared-active. With the field that a long polar wave brings, the highest frequency in any direction is 188 cm⁻¹."]}, "run_times": {"this_calculation": ["Our DFT code, RPBE DFPT Γ-point phonons, permittivity and Born charges with their ground state (2 atoms, 6×6×6 k-mesh, 6×6×6 k-mesh for the field's response in a reduced basis): 12 s on 4 vCPUs (Intel Xeon)."]}}